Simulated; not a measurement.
{"formula": "NiGa2O4", "space_group": "P4_122", "property": "altermagnetism and spin splitting", "method": {"name": "r²SCAN+U (U = 2.4 eV on Ni)", "program": "dft", "known_error": "Its classing of a given order agreed with a second analysis for all 137 antiferromagnets in our tests, so it is as sure as the calculated order and structure."}, "notes": ["The remaining notes are on the crystal's structure and ground state.", "In our tests on oxides of divalent Mn or Ni, the gap in r²SCAN with a U was mostly too narrow, by up to 1.8 eV.", "r²SCAN+U can choose the wrong magnetic order, or give one to a crystal that really has none."], "values": {"is_altermagnet": false, "largest_spin_moment_within_a_sphere_μB": 1.69, "best_other_order_less_best_altermagnet_meV_per_magnetic_atom": -6.1}, "structure": {"cell": {"a": 5.85, "c": 8.252}, "sites": [["Ni", "4a", 0, 0.2445, 0], ["Ga", "4b", 0.5, 0.242, 0], ["Ga", "4c", 0.2536, 0.2536, 0.375], ["O", "8d", 0.0104, 0.2589, 0.7503], ["O", "8d", 0.259, 0.4862, 0.9901]], "relaxed_in": "r²SCAN+U (U = 2.4 eV on Ni)", "starting_structure": "a calculated one from the Open Quantum Materials Database"}, "ground_state": {"method": "r²SCAN+U", "program": "dft", "energy_above_hull_meV_per_atom": 0, "magnetic_order": "antiferromagnetic"}, "notes_on_the_results": {"notes": ["In the calculated order, spins are parallel out to 5.02 Å, and opposed in all of the Ni–Ni pairs at 5.09 Å and in all at 5.85 Å. The real crystal's pattern can be another.", "It isn't an altermagnet, since a translation takes one spin's atoms to the other's, which makes the two spins' bands the same at every k-point. Of the orders that were searched, the best altermagnet lies 6.1 meV per Ni higher. That compares the best order of each sort on the structure and k-points of the search's rougher runs, and so leaves out what each gains by relaxing."]}}